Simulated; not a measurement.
{"formula": "Sr3In9Ga2", "space_group": "Immm", "property": "electric field gradients and quadrupole couplings", "method": {"name": "r²SCAN", "program": "dft", "known_error": "In our tests on 74 crystals, 83 quadrupole couplings of various elements lay typically 10% from the measured ones, and within 25% four times in five, though small ones can be far off."}, "notes": ["The gradients are for atoms at rest. Vzz is the tensor's principal value of largest size. A coupling is the size of eQVzz/h, for the isotope's tabulated quadrupole moment Q (Stone, IAEA, INDC(NDS)-0833, 2021). A site's number counts its element's sites in the structure's order.", "Spin–orbit coupling is left out, which can move the gradients at and beside In. In our tests it moved some heavy elements' by next to nothing, and Bi's in Bi₂Se₃ by over half."], "values": {"sites": {"Sr1": {"Vzz_1e21_V_per_m2": -1.13, "asymmetry": 0.77, "isotope": "87Sr", "quadrupole_coupling_size_MHz": 8.32, "highest_NQR_line_MHz": 1.32}, "Sr2": {"Vzz_1e21_V_per_m2": 1.13, "asymmetry": 0.11, "isotope": "87Sr", "quadrupole_coupling_size_MHz": 8.36, "highest_NQR_line_MHz": 1.39}, "In1": {"Vzz_1e21_V_per_m2": -6.04, "asymmetry": 0.42, "isotope": "115In", "quadrupole_coupling_size_MHz": 113, "highest_NQR_line_MHz": 18.5}, "In2": {"Vzz_1e21_V_per_m2": -8.25, "asymmetry": 0.47, "isotope": "115In", "quadrupole_coupling_size_MHz": 154, "highest_NQR_line_MHz": 25.2}, "In3": {"Vzz_1e21_V_per_m2": -1.74, "asymmetry": 0.54, "isotope": "115In", "quadrupole_coupling_size_MHz": 32.4, "highest_NQR_line_MHz": 5.27}, "Ga": {"Vzz_1e21_V_per_m2": 4.91, "asymmetry": 0.4, "Vzz_axis": "along a", "isotope": "69Ga", "quadrupole_coupling_size_MHz": 20.3, "highest_NQR_line_MHz": 10.4}}}, "structure": {"cell": {"a": 4.994, "b": 10.933, "c": 13.901}, "sites": [["Sr", "2a", 0, 0, 0], ["Sr", "4i", 0, 0, 0.3111], ["In", "2d", 0.5, 0, 0.5], ["In", "8l", 0, 0.2787, 0.1444], ["In", "8l", 0, 0.3674, 0.3496], ["Ga", "4h", 0, 0.189, 0.5]], "relaxed_in": "r²SCAN", "starting_structure": "a calculated one from the Alexandria database"}, "ground_state": {"method": "r²SCAN", "program": "dft", "energy_above_hull_meV_per_atom": 39, "magnetic_order": "none"}, "notes_on_the_results": {"notes": ["By Löwdin's projections, Ga's p orbital along the axis of Vzz holds 0.55 electrons, and the two across it 0.68 each on average. These counts move charge from anions to cations, so they compare only between sites with like neighbours, and to about 0.03 electron. In our tests an imbalance of under 0.2 electron followed the gradient poorly.", "At Sr1, Sr2, In1, In2 and In3, a coarser mesh of k-points may change the gradient by up to a quarter, or by 0.04 × 10²¹ V/m² where it is small."]}, "run_times": {"this_property": ["r²SCAN single point with electric field gradients, 2 runs (14 atoms): 10 s (288 k-points) and 29 s (640 k-points) on 16 vCPUs.", "r²SCAN single point (14 atoms, 288 k-points): 28 s on 16 vCPUs (Intel Xeon).", "Together these used 18 vCPU-minutes."]}}